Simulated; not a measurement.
{"material": "amorphous SiO₂/largely crystalline HfO₂ with an oxide layer of 50% Li and 50% Nb", "family": "dipole layers between amorphous silica and largely crystalline hafnia", "design": {"dopant": "Li", "codopant": "Nb", "share": 50}, "added_cations_1e14_per_cm2": {"Li": 3.63, "Nb": 3.63}, "method": "Learned potentials made this structure. NEP89 quenched the two films, and PET-MAD relaxed them, and then, with every mass set to 25 u, melted the middle of the stack at 5000 K, held it at 3200 K for 4.5 ps, cooled it to 1400 K in 9 ps and then to 100 K, and relaxed it. r²SCAN at 500 eV (PAW, Γ point, dipole correction) then relaxed it for up to 12 steps, towards 0.12 eV/Å. Atoms tagged 0 stayed where the potentials put them, and those tagged 2 moved as one body. The undoped stacks' and crystalline oxides' values were calculated beforehand in the DFT code, with the same PAW files. A threshold shift is the vacuum step of a blank, which is the same stack with a layer of HfO₂, less this stack's.", "check_against_measurements": "This method missed its check: for six elements, differences between mean shifts were 0.32 V off, where 0.25 was allowed and predicting no change gives 0.44. That supports a large change's direction, and not its size. The other quantities are unchecked. No measured shift was compared for Li. No measured shift was compared for Nb.", "limits": "There is no silicon channel, gate metal or fixed charge, and the layer was put at the interface by hand. The potentials have no explicit long-range electrostatics. PET-MAD's energies favour large dipoles more than r²SCAN's do, so it probably exaggerates differences between layers. The slab's free faces can set its gap. The melt's height is fixed by an assumed volume for each oxide, which the added thickness mostly repeats.", "note": "This is one small glass. Its step scatters from glass to glass by 0.6 to 1.2 V, depending on the layer, so only the mean of many is a prediction. A state's shares are as the DFT code divides it among the atoms, and another division would give other shares.", "zero_of_the_shifts": "The blank only adds HfO₂ to HfO₂, which should shift nothing, yet its vacuum step lies 0.26 ± 0.05 V from that of the stack with no layer, for an unknown cause. So the zero of these shifts is unsure by about that much, and those from the blank were mostly more negative than the measured ones.", "threshold_shift_of_all_cells_V": {"mean": -0.575, "standard_error": 0.079, "cells": 125, "mean_from_the_stack_with_no_layer": -0.315}, "r2SCAN": {"vacuum_step_hafnia_less_silica_eV": -1.329, "slab_gap_eV": 3.116, "highest_filled_state_shares": {"O": 0.93, "Si": 0.05, "Hf": 0.0, "Li": 0.02, "Nb": 0.0}, "lowest_empty_state_shares": {"O": 0.32, "Si": 0.01, "Hf": 0.03, "Li": 0.0, "Nb": 0.64}, "threshold_shift_V": -0.462, "largest_force_left_eV_per_angstrom": 0.28, "dopants": {"Li": {"effective_coordination_number": 2.64, "oxygen_bond_angstrom": 1.921, "share_of_its_oxygens_on_Si": 0.45, "share_of_its_oxygens_on_Hf": 0.45}, "Nb": {"effective_coordination_number": 4.69, "oxygen_bond_angstrom": 1.923, "share_of_its_oxygens_on_Si": 0.29, "share_of_its_oxygens_on_Hf": 0.53}}, "Si_O_Si_bridges": 43, "oxygens_on_one_Si": 10, "O_O_bonds": 0}, "structure_from_the_learned_potentials": {"cell_angstrom": [10.5, 10.5, 29.0], "elements": "O O Si O Si O Si O O O O Si O Si O O Si O O O O O O Si O O O O Si O O O Si Si Si O O Si O O Si O Si O O Si Si O O Si O Si Si O Si Si O O O O O O O O O O O Si O O Si Si Hf O O Hf O Hf Hf O O O O O O Hf O Hf O O O O O Hf Hf O Hf Hf O O Hf Hf O O Hf Hf Hf O O Hf O Hf O O O O O O Hf Hf O O O Hf O Hf O O O O O O O O O O O O Hf O O O Hf Hf Li Nb O O O O O Nb O Li Li Nb Li O O Nb O O O O", "tags": "11100011000100101010111111001111011110100100110001010000101110011011010122222211221222221121222212211121121121211122221212121121112111112112112111111111111111111111", "positions_angstrom": [[7.657, 2.831, 10.512], [3.775, 5.443, 10.091], [1.527, 7.639, 11.527], [10.055, 2.446, 9.2], [4.059, 4.326, 6.25], [10.076, 6.903, 8.041], [3.805, 5.916, 11.632], [2.838, 4.885, 12.471], [9.13, 8.247, 6.163], [6.52, 6.773, 8.004], [8.006, 0.011, 6.095], [5.222, 9.664, 10.834], [5.602, 4.932, 6.184], [1.937, 6.441, 5.942], [1.142, 7.653, 9.976], [5.473, 0.71, 6.832], [6.724, 5.559, 12.223], [7.048, 4.171, 8.236], [7.214, 8.212, 14.548], [9.766, 10.467, 7.948], [9.0, 0.203, 10.356], [4.116, 9.682, 12.007], [4.865, 0.528, 9.948], [3.45, 1.338, 9.709], [6.942, 5.358, 10.638], [9.825, 7.823, 14.481], [3.003, 5.303, 5.404], [2.064, 6.485, 7.567], [8.207, 9.469, 11.036], [6.529, 4.259, 13.186], [1.426, 4.313, 9.199], [5.222, 6.201, 12.313], [3.913, 1.186, 6.676], [8.519, 7.83, 13.582], [7.718, 4.197, 9.766], [5.426, 8.282, 9.998], [3.088, 7.346, 11.674], [9.46, 9.825, 6.458], [7.901, 6.518, 12.811], [7.665, 1.368, 8.289], [1.809, 9.397, 6.199], [8.049, 8.135, 10.08], [6.841, 5.403, 7.181], [6.835, 9.361, 8.208], [8.813, 8.986, 12.438], [0.036, 3.831, 9.906], [6.793, 7.977, 9.063], [0.389, 10.054, 5.674], [3.007, 0.001, 5.966], [5.365, 1.646, 16.632], [3.948, 2.685, 5.957], [3.052, 4.283, 9.232], [1.074, 7.456, 8.402], [0.328, 6.162, 5.637], [9.141, 1.09, 8.964], [9.542, 6.713, 6.515], [2.452, 0.543, 13.589], [3.537, 4.511, 7.73], [3.578, 2.921, 9.977], [0.713, 6.428, 12.223], [9.269, 4.79, 9.654], [3.166, 1.264, 8.121], [1.465, 8.93, 7.762], [0.475, 3.84, 11.486], [6.706, 10.087, 11.362], [2.218, 7.992, 5.437], [1.427, 9.123, 12.224], [1.178, 4.873, 12.53], [8.254, 5.712, 6.401], [2.405, 0.688, 10.789], [6.946, 0.243, 7.338], [2.608, 10.311, 12.175], [9.832, 8.736, 23.159], [2.828, 2.238, 21.59], [8.077, 4.642, 23.586], [8.08, 0.828, 22.071], [9.826, 2.24, 21.587], [4.579, 0.828, 22.074], [4.768, 4.876, 18.552], [8.028, 1.277, 19.842], [2.828, 7.486, 21.574], [1.08, 9.88, 23.591], [6.528, 0.979, 17.627], [8.083, 9.884, 23.592], [9.83, 4.959, 21.771], [6.33, 8.737, 23.163], [6.328, 10.213, 21.782], [1.081, 6.074, 22.054], [4.422, 3.519, 19.942], [9.607, 4.147, 18.933], [4.576, 9.884, 23.596], [1.1, 1.055, 19.905], [9.835, 7.486, 21.571], [2.83, 3.492, 23.172], [6.329, 3.495, 23.167], [8.077, 2.198, 23.543], [2.956, 2.023, 19.28], [9.828, 3.492, 23.169], [9.831, 10.213, 21.775], [8.475, 3.57, 16.464], [3.635, 9.151, 16.955], [8.216, 5.164, 17.932], [4.581, 2.196, 23.547], [1.428, 3.454, 19.415], [6.341, 7.7, 19.399], [1.08, 0.827, 22.069], [10.043, 2.36, 19.522], [1.12, 6.462, 19.915], [1.079, 7.438, 23.53], [9.799, 7.734, 19.441], [1.08, 4.636, 23.587], [1.146, 5.124, 18.336], [5.621, 5.412, 15.474], [4.718, 8.691, 18.787], [6.33, 4.96, 21.766], [8.082, 7.444, 23.525], [6.325, 2.239, 21.587], [2.831, 4.956, 21.773], [2.754, 8.206, 19.592], [8.08, 6.077, 22.052], [4.325, 0.51, 16.086], [4.581, 4.641, 23.588], [8.078, 6.368, 19.819], [2.829, 8.735, 23.162], [3.174, 2.9, 15.143], [8.133, 10.271, 18.188], [1.075, 2.193, 23.544], [4.611, 6.379, 19.924], [6.724, 3.917, 18.632], [8.019, 8.992, 19.711], [6.332, 7.489, 21.573], [9.737, 9.08, 17.686], [7.016, 8.622, 17.342], [1.967, 1.65, 17.368], [0.5, 4.497, 16.556], [1.831, 9.835, 16.146], [4.583, 7.443, 23.525], [4.672, 7.909, 15.789], [6.111, 2.199, 19.48], [2.829, 10.211, 21.778], [2.446, 7.685, 17.742], [4.613, 0.957, 20.005], [4.58, 6.075, 22.052], [0.909, 10.327, 17.995], [3.835, 4.67, 15.013], [2.305, 1.406, 15.427], [4.588, 2.529, 17.77], [6.093, 2.576, 15.519], [0.42, 1.81, 15.088], [0.842, 4.444, 14.017], [9.744, 1.099, 17.952], [6.421, 7.315, 16.002], [0.873, 9.008, 19.662], [6.613, 1.475, 10.554], [0.666, 9.093, 14.242], [10.155, 3.536, 15.246], [9.763, 7.445, 16.269], [7.948, 5.94, 15.968], [8.768, 3.943, 14.05], [7.085, 4.174, 15.034], [6.259, 6.301, 17.904], [2.85, 10.172, 18.654], [9.913, 6.463, 17.897], [3.035, 4.995, 17.703]]}, "structure_after_r2SCAN": {"cell_angstrom": [10.5, 10.5, 29.0], "elements": "O O Si O Si O Si O O O O Si O Si O O Si O O O O O O Si O O O O Si O O O Si Si Si O O Si O O Si O Si O O Si Si O O Si O Si Si O Si Si O O O O O O O O O O O Si O O Si Si Hf O O Hf O Hf Hf O O O O O O Hf O Hf O O O O O Hf Hf O Hf Hf O O Hf Hf O O Hf Hf Hf O O Hf O Hf O O O O O O Hf Hf O O O Hf O Hf O O O O O O O O O O O O Hf O O O Hf Hf Li Nb O O O O O Nb O Li Li Nb Li O O Nb O O O O", "tags": "11100011000100101010111111001111011110100100110001010000101110011011010122222211221222221121222212211121121121211122221212121121112111112112112111111111111111111111", "positions_angstrom": [[7.651, 2.819, 10.512], [3.746, 5.451, 10.11], [1.478, 7.58, 11.533], [10.055, 2.446, 9.2], [4.059, 4.326, 6.25], [10.076, 6.903, 8.041], [3.762, 5.883, 11.669], [2.767, 4.829, 12.448], [9.13, 8.247, 6.163], [6.52, 6.773, 8.004], [8.006, 0.011, 6.095], [5.222, 9.654, 10.81], [5.602, 4.932, 6.184], [1.937, 6.441, 5.942], [1.166, 7.594, 9.971], [5.473, 0.71, 6.832], [6.707, 5.603, 12.239], [7.048, 4.171, 8.236], [7.221, 8.22, 14.445], [9.766, 10.467, 7.948], [8.995, 0.206, 10.347], [4.09, 9.625, 11.951], [4.868, 0.53, 9.942], [3.45, 1.341, 9.705], [6.909, 5.314, 10.669], [9.844, 7.811, 14.448], [3.003, 5.303, 5.404], [2.064, 6.485, 7.567], [8.21, 9.47, 11.024], [6.476, 4.415, 13.329], [1.415, 4.323, 9.184], [5.197, 6.222, 12.298], [3.913, 1.186, 6.676], [8.548, 7.831, 13.533], [7.704, 4.189, 9.774], [5.42, 8.273, 9.977], [3.028, 7.301, 11.767], [9.46, 9.825, 6.458], [7.942, 6.529, 12.733], [7.665, 1.368, 8.289], [1.809, 9.397, 6.199], [8.052, 8.134, 10.07], [6.841, 5.403, 7.181], [6.835, 9.361, 8.208], [8.853, 8.997, 12.407], [0.021, 3.838, 9.882], [6.793, 7.977, 9.063], [0.389, 10.054, 5.674], [3.007, 0.001, 5.966], [5.382, 1.29, 16.526], [3.948, 2.685, 5.957], [3.041, 4.292, 9.234], [1.074, 7.456, 8.402], [0.328, 6.162, 5.637], [9.141, 1.09, 8.964], [9.542, 6.713, 6.515], [2.435, 0.399, 13.544], [3.537, 4.511, 7.73], [3.561, 2.923, 9.974], [0.64, 6.378, 12.214], [9.248, 4.792, 9.642], [3.166, 1.264, 8.121], [1.465, 8.93, 7.762], [0.438, 3.799, 11.455], [6.704, 10.07, 11.344], [2.218, 7.992, 5.437], [1.362, 9.095, 12.146], [1.12, 4.825, 12.509], [8.254, 5.712, 6.401], [2.395, 0.664, 10.755], [6.946, 0.243, 7.338], [2.579, 10.236, 12.103], [9.851, 8.55, 23.038], [2.848, 2.052, 21.469], [8.096, 4.456, 23.465], [8.1, 0.642, 21.95], [9.846, 2.054, 21.466], [4.598, 0.642, 21.953], [4.91, 4.697, 18.241], [8.058, 1.097, 19.746], [2.848, 7.3, 21.453], [1.099, 9.694, 23.47], [6.559, 0.743, 17.563], [8.102, 9.698, 23.47], [9.85, 4.773, 21.65], [6.35, 8.551, 23.042], [6.348, 10.027, 21.66], [1.101, 5.888, 21.933], [4.476, 3.389, 19.741], [9.599, 4.017, 18.867], [4.596, 9.698, 23.475], [1.167, 0.887, 19.787], [9.854, 7.3, 21.45], [2.85, 3.306, 23.051], [6.349, 3.309, 23.046], [8.097, 2.013, 23.422], [3.012, 2.012, 19.18], [9.848, 3.307, 23.048], [9.851, 10.027, 21.654], [8.389, 3.423, 16.41], [3.58, 8.78, 16.782], [8.254, 4.996, 17.784], [4.601, 2.01, 23.426], [1.42, 3.329, 19.318], [6.37, 7.524, 19.344], [1.099, 0.641, 21.948], [10.093, 2.235, 19.417], [1.127, 6.238, 19.794], [1.099, 7.252, 23.408], [9.81, 7.551, 19.334], [1.1, 4.45, 23.466], [1.165, 4.971, 18.156], [5.494, 4.532, 16.116], [4.761, 8.363, 18.534], [6.349, 4.774, 21.645], [8.102, 7.258, 23.404], [6.344, 2.053, 21.466], [2.851, 4.771, 21.652], [2.78, 7.838, 19.423], [8.1, 5.891, 21.931], [4.305, 0.168, 16.028], [4.601, 4.455, 23.466], [8.114, 6.202, 19.729], [2.849, 8.549, 23.04], [3.192, 2.647, 15.061], [8.208, 10.153, 18.127], [1.095, 2.007, 23.423], [4.636, 6.164, 19.764], [6.794, 3.768, 18.617], [8.04, 8.819, 19.609], [6.351, 7.304, 21.452], [9.8, 8.935, 17.637], [7.129, 8.573, 17.171], [2.071, 1.404, 17.334], [0.391, 4.172, 16.518], [1.785, 9.577, 16.055], [4.603, 7.257, 23.404], [4.753, 7.495, 15.717], [6.134, 2.027, 19.356], [2.849, 10.025, 21.657], [2.417, 7.223, 17.58], [4.586, 0.805, 19.875], [4.6, 5.89, 21.931], [0.966, 10.145, 17.985], [3.578, 4.343, 15.704], [2.328, 1.173, 15.394], [4.669, 2.283, 17.617], [6.14, 2.021, 15.293], [0.434, 1.586, 15.06], [0.675, 4.358, 13.965], [9.802, 0.97, 17.866], [6.578, 7.274, 15.948], [0.925, 8.764, 19.586], [6.625, 1.444, 10.412], [0.637, 9.155, 14.176], [10.085, 3.261, 15.095], [10.084, 7.536, 16.242], [7.77, 5.753, 15.691], [8.589, 3.243, 14.002], [6.922, 3.777, 15.059], [6.418, 6.209, 17.81], [2.879, 9.707, 18.48], [9.904, 6.326, 17.724], [3.054, 4.61, 17.544]]}, "run_times": ["melt and quench of 2 cells with the learned potential PET-MAD, 64 runs (164 atoms): 2,127 to 5,883 s each on 4 vCPUs (AMD EPYC, Intel Xeon).", "r²SCAN relaxation, 125 runs (164 atoms): 100 to 627 s each on 16 vCPUs (AMD EPYC, Intel Xeon).", "HSE06 single point, 4 runs (164 atoms): 667 to 823 s each on 16 vCPUs (AMD EPYC, Intel Xeon)."]}